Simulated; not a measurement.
{"material": "amorphous SiO₂/largely crystalline HfO₂ with an oxide layer of 50% Rb and 50% Sr, at 10.9×10¹⁴ cations/cm²", "family": "thinner and thicker dipole layers between amorphous silica and largely crystalline hafnia", "design": {"dopant": "Rb", "codopant": "Sr", "share": 50, "cations": 12}, "added_cations_1e14_per_cm2": {"Rb": 5.44, "Sr": 5.44}, "method": "Learned potentials made this structure. NEP89 quenched the two films, and PET-MAD relaxed them, and then, with every mass set to 25 u, melted the middle of the stack at 5000 K, held it at 3200 K for 4.5 ps, cooled it to 1400 K in 9 ps and then to 100 K, and relaxed it. r²SCAN at 500 eV (PAW, Γ point, dipole correction) then relaxed it for up to 12 steps, towards 0.12 eV/Å. Atoms tagged 0 stayed where the potentials put them, and those tagged 2 moved as one body. The undoped stacks' and crystalline oxides' values were calculated beforehand in the DFT code, with the same PAW files. A threshold shift is the vacuum step of a blank, which is the same stack with a layer of HfO₂, less this stack's. The blank's layer has as many cations as this one. What HSE06 adds to the blank is taken from a blank with eight. No cell was tested for whether bonds still join the silica to the hafnia.", "check_against_measurements": "At this dose the method failed its check. With La, Al and Y, mean shifts from the blank were 0.37 V off, where predicting no shift gives 0.29, though the three came out in the measured order. From the stack with no layer, which wasn't the check's zero, they were 0.20 V off. The measured values were interpolated or scaled from other doses, and the other elements and quantities are unchecked at this one. No measured shift was compared for Rb. Measured with Sr alone, in other stacks: the most negative of five caps of unknown dose (Kirsch et al., Applied Physics Letters, 2008), whose shifts were 0.25 to 0.6 V in size (Sivasubramani et al., VLSI Symposium 2007).", "limits": "There is no silicon channel, gate metal or fixed charge, and the layer was put at the interface by hand. The potentials have no explicit long-range electrostatics. PET-MAD's energies favour large dipoles more than r²SCAN's do, so it probably exaggerates differences between layers. The slab's free faces can set its gap. The melt's height is fixed by an assumed volume for each oxide, which the added thickness mostly repeats.", "note": "This is one small glass. Its step scatters from glass to glass by 0.6 to 1.2 V, depending on the layer, so only the mean of many is a prediction. A state's shares are as the DFT code divides it among the atoms, and another division would give other shares.", "zero_of_the_shifts": "The blank only adds HfO₂ to HfO₂, which should shift nothing, yet its vacuum step lies 0.41 ± 0.05 V from that of the stack with no layer, for an unknown cause. So the zero of these shifts is unsure by about that much, and those from the blank were mostly more negative than the measured ones.", "threshold_shift_of_all_cells_V": {"mean": -2.36, "standard_error": 0.113, "cells": 120, "mean_from_the_stack_with_no_layer": -1.944}, "r2SCAN": {"vacuum_step_hafnia_less_silica_eV": 0.309, "slab_gap_eV": 3.451, "highest_filled_state_shares": {"Si": 0.01, "O": 0.94, "Hf": 0.03, "Sr": 0.0, "Rb": 0.01}, "lowest_empty_state_shares": {"Si": 0.22, "O": 0.68, "Hf": 0.0, "Sr": 0.05, "Rb": 0.05}, "threshold_shift_V": -2.034, "largest_force_left_eV_per_angstrom": 0.058, "dopants": {"Rb": {"effective_coordination_number": 5.84, "oxygen_bond_angstrom": 2.894, "share_of_its_oxygens_on_Si": 0.68, "share_of_its_oxygens_on_Hf": 0.39}, "Sr": {"effective_coordination_number": 5.12, "oxygen_bond_angstrom": 2.513, "share_of_its_oxygens_on_Si": 0.63, "share_of_its_oxygens_on_Hf": 0.44}}, "Si_O_Si_bridges": 41, "oxygens_on_one_Si": 14, "O_O_bonds": 0}, "structure_from_the_learned_potentials": {"cell_angstrom": [10.5, 10.5, 31.0], "elements": "Si Si O O O O Si Si O Si Si Si O O Si O O O O O Si Si Si O Si Si O O Si Si O Si O O O O O Si Si O O O O O O O O O O O Si O Si O O O Si O O O Si O O O O O O O O Si Si O O O O O O O O Hf Hf O Hf Hf O O Hf O O Hf Hf O O O Hf O O O O O O O Hf O O Hf Hf Hf Hf O O Hf Hf O O O Hf Hf O O O O O O Hf O O Hf Hf O O O O Hf O O Hf O O O Hf O Hf O O Sr Rb O O Sr Sr Rb Rb Rb Sr O O Rb Rb O O O O Sr Sr", "tags": "010100010111011111010101011000001110111100011011101101011010000110011010122222112222222112211212121211111112222112212221112122121212211111221111111111111111111111111", "positions_angstrom": [[0.085, 1.847, 6.474], [1.125, 8.288, 9.558], [5.733, 1.923, 9.137], [2.601, 1.144, 11.019], [9.48, 2.924, 5.843], [9.494, 8.159, 6.414], [8.336, 3.964, 6.47], [1.968, 10.374, 11.803], [6.788, 7.422, 6.185], [3.173, 2.607, 11.473], [6.792, 1.114, 10.031], [4.564, 9.321, 13.138], [6.843, 3.628, 5.896], [4.527, 7.876, 13.862], [6.16, 8.745, 10.451], [4.828, 5.343, 14.788], [8.018, 0.104, 13.468], [0.605, 0.119, 12.545], [8.656, 5.58, 6.366], [6.699, 2.364, 14.077], [0.212, 9.227, 6.766], [3.752, 6.467, 14.424], [4.4, 2.756, 8.742], [1.887, 3.543, 11.849], [8.275, 7.118, 6.846], [8.687, 7.149, 9.974], [1.793, 9.156, 10.714], [4.267, 8.167, 5.403], [3.259, 9.254, 6.153], [3.869, 7.798, 8.522], [1.657, 8.867, 6.042], [5.261, 3.991, 6.157], [0.379, 5.468, 12.188], [8.656, 5.67, 10.631], [0.024, 3.191, 16.247], [4.216, 2.88, 5.532], [6.659, 1.323, 11.625], [1.741, 4.766, 12.886], [6.68, 0.97, 13.333], [3.726, 3.306, 10.076], [1.594, 2.156, 5.925], [10.28, 0.24, 6.278], [2.362, 7.375, 8.95], [4.992, 7.925, 9.687], [3.047, 9.76, 12.867], [8.092, 7.309, 8.467], [8.348, 1.59, 9.651], [4.202, 2.637, 12.641], [8.913, 3.903, 12.623], [3.715, 9.208, 7.724], [9.646, 4.639, 11.423], [5.492, 9.144, 11.834], [5.203, 6.975, 6.082], [7.54, 7.939, 10.824], [8.313, 3.641, 8.051], [1.38, 4.203, 14.372], [1.555, 3.054, 15.739], [0.012, 2.103, 8.076], [10.266, 7.549, 10.122], [4.516, 6.73, 7.522], [3.172, 1.799, 6.202], [5.078, 5.465, 5.457], [3.427, 1.845, 7.813], [2.652, 6.968, 15.468], [9.984, 3.526, 10.224], [3.462, 0.288, 5.646], [4.916, 3.97, 7.769], [5.358, 0.046, 13.89], [6.637, 10.053, 9.628], [9.313, 2.744, 8.944], [5.794, 7.478, 17.926], [0.502, 9.185, 8.384], [0.486, 9.244, 21.306], [4.293, 4.323, 23.784], [1.816, 2.568, 25.542], [4.625, 6.073, 25.596], [9.875, 2.565, 25.596], [1.816, 6.07, 25.542], [2.755, 4.81, 19.723], [1.853, 7.842, 21.516], [3.182, 9.57, 24.069], [7.065, 9.571, 25.54], [5.77, 7.819, 25.17], [0.519, 4.315, 25.171], [4.293, 0.821, 23.785], [1.765, 7.82, 23.583], [0.518, 7.816, 25.17], [5.764, 6.224, 21.587], [8.037, 9.536, 16.951], [0.521, 0.816, 25.172], [8.433, 9.568, 24.069], [0.036, 4.06, 20.437], [7.213, 6.755, 17.505], [9.545, 0.817, 23.784], [6.898, 4.423, 21.367], [7.015, 7.816, 23.583], [5.788, 7.919, 19.55], [1.816, 9.568, 25.542], [2.947, 9.627, 22.006], [7.067, 6.071, 25.543], [0.558, 6.352, 21.348], [5.739, 9.387, 21.628], [9.528, 5.8, 20.119], [9.575, 7.166, 15.677], [8.26, 6.014, 21.908], [7.032, 7.846, 21.364], [1.673, 4.457, 21.386], [3.182, 6.072, 24.069], [5.768, 0.819, 25.171], [4.624, 9.569, 25.596], [7.063, 2.568, 25.541], [6.517, 0.092, 17.749], [9.48, 9.741, 20.056], [9.876, 6.066, 25.594], [1.765, 4.319, 23.586], [6.27, 1.973, 17.229], [8.432, 2.566, 24.07], [8.432, 6.067, 24.068], [4.622, 2.572, 25.597], [10.304, 9.209, 18.338], [5.073, 1.201, 20.877], [7.925, 4.633, 19.662], [9.543, 4.315, 23.785], [7.69, 2.579, 21.838], [3.182, 2.571, 24.069], [7.015, 0.818, 23.584], [2.428, 2.583, 21.76], [5.767, 4.32, 25.172], [1.481, 0.721, 21.434], [7.013, 4.32, 23.586], [8.549, 7.79, 19.912], [1.765, 0.821, 23.584], [9.544, 7.818, 23.782], [9.075, 7.8, 17.457], [7.589, 0.251, 19.544], [3.06, 6.067, 21.954], [6.849, 0.732, 21.459], [10.195, 6.235, 18.308], [4.294, 7.821, 23.782], [9.875, 9.566, 25.596], [4.235, 9.788, 20.282], [3.149, 7.887, 19.959], [4.32, 6.08, 20.179], [8.256, 9.58, 21.907], [4.687, 6.241, 18.074], [3.775, 2.441, 19.207], [2.754, 9.652, 16.738], [5.494, 8.722, 16.984], [4.688, 0.046, 18.528], [2.089, 5.859, 17.513], [9.542, 4.854, 14.89], [0.743, 8.01, 13.6], [7.18, 8.176, 14.612], [6.054, 4.551, 12.184], [4.502, 2.708, 14.995], [2.079, 1.646, 15.224], [5.351, 4.222, 20.052], [9.952, 0.436, 15.495], [9.379, 2.498, 18.601], [10.249, 1.035, 20.571], [2.882, 5.904, 13.028], [2.681, 3.665, 16.746], [2.535, 0.449, 19.834], [9.359, 1.525, 12.105], [6.383, 4.396, 17.784]]}, "structure_after_r2SCAN": {"cell_angstrom": [10.5, 10.5, 31.0], "elements": "Si Si O O O O Si Si O Si Si Si O O Si O O O O O Si Si Si O Si Si O O Si Si O Si O O O O O Si Si O O O O O O O O O O O Si O Si O O O Si O O O Si O O O O O O O O Si Si O O O O O O O O Hf Hf O Hf Hf O O Hf O O Hf Hf O O O Hf O O O O O O O Hf O O Hf Hf Hf Hf O O Hf Hf O O O Hf Hf O O O O O O Hf O O Hf Hf O O O O Hf O O Hf O O O Hf O Hf O O Sr Rb O O Sr Sr Rb Rb Rb Sr O O Rb Rb O O O O Sr Sr", "tags": "010100010111011111010101011000001110111100011011101101011010000110011010122222112222222112211212121211111112222112212221112122121212211111221111111111111111111111111", "positions_angstrom": [[0.085, 1.847, 6.474], [1.122, 8.281, 9.559], [5.733, 1.923, 9.137], [2.5, 1.128, 10.964], [9.48, 2.924, 5.843], [9.494, 8.159, 6.414], [8.336, 3.964, 6.47], [1.91, 10.354, 11.779], [6.788, 7.422, 6.185], [3.111, 2.566, 11.44], [6.799, 1.117, 10.03], [4.494, 9.326, 13.13], [6.843, 3.628, 5.896], [4.409, 7.857, 13.796], [6.141, 8.759, 10.459], [4.758, 5.36, 14.821], [7.982, 0.113, 13.461], [0.503, 0.018, 12.453], [8.656, 5.58, 6.366], [6.66, 2.386, 14.048], [0.212, 9.227, 6.766], [3.657, 6.45, 14.402], [4.4, 2.756, 8.742], [1.839, 3.472, 11.911], [8.275, 7.118, 6.846], [8.669, 7.169, 9.975], [1.836, 9.116, 10.703], [4.267, 8.167, 5.403], [3.259, 9.254, 6.153], [3.869, 7.798, 8.522], [1.657, 8.867, 6.042], [5.261, 3.991, 6.157], [0.383, 5.484, 12.038], [8.613, 5.68, 10.588], [-0.152, 3.132, 16.18], [4.216, 2.88, 5.532], [6.666, 1.326, 11.615], [1.641, 4.757, 12.865], [6.649, 0.981, 13.321], [3.661, 3.292, 10.049], [1.594, 2.156, 5.925], [10.28, 0.24, 6.278], [2.362, 7.375, 8.95], [4.999, 7.922, 9.675], [2.999, 9.827, 12.87], [8.092, 7.309, 8.467], [8.351, 1.588, 9.642], [4.202, 2.534, 12.55], [8.874, 3.964, 12.599], [3.715, 9.208, 7.724], [9.61, 4.667, 11.384], [5.438, 9.143, 11.827], [5.203, 6.975, 6.082], [7.531, 7.966, 10.829], [8.313, 3.641, 8.051], [1.129, 4.271, 14.334], [1.356, 3.038, 15.599], [0.012, 2.103, 8.076], [10.248, 7.566, 10.119], [4.516, 6.73, 7.522], [3.172, 1.799, 6.202], [5.078, 5.465, 5.457], [3.427, 1.845, 7.813], [2.491, 6.946, 15.37], [9.965, 3.538, 10.211], [3.462, 0.288, 5.646], [4.916, 3.97, 7.769], [5.324, 0.047, 13.867], [6.615, 10.059, 9.624], [9.313, 2.744, 8.944], [5.356, 7.505, 17.711], [0.502, 9.185, 8.384], [-0.007, 9.269, 21.117], [3.77, 4.34, 23.556], [1.293, 2.584, 25.314], [4.102, 6.089, 25.368], [9.352, 2.582, 25.369], [1.293, 6.087, 25.315], [2.238, 4.819, 19.498], [1.362, 7.863, 21.291], [2.659, 9.586, 23.841], [6.542, 9.588, 25.313], [5.247, 7.835, 24.943], [-0.004, 4.331, 24.944], [3.77, 0.837, 23.557], [1.242, 7.837, 23.355], [-0.005, 7.833, 24.942], [5.265, 6.257, 21.34], [7.642, 9.497, 16.799], [-0.002, 0.832, 24.944], [7.91, 9.585, 23.841], [-0.488, 4.034, 20.28], [6.762, 6.758, 17.292], [9.022, 0.834, 23.556], [6.377, 4.431, 21.139], [6.492, 7.833, 23.356], [5.364, 8.007, 19.308], [1.293, 9.584, 25.314], [2.464, 9.641, 21.771], [6.544, 6.088, 25.315], [0.074, 6.372, 21.093], [5.262, 9.404, 21.424], [9.025, 5.766, 19.929], [9.294, 7.128, 15.551], [7.749, 6.02, 21.679], [6.553, 7.861, 21.13], [1.167, 4.467, 21.171], [2.659, 6.088, 23.841], [5.245, 0.835, 24.943], [4.101, 9.585, 25.368], [6.54, 2.584, 25.313], [6.085, 0.062, 17.534], [9.018, 9.74, 19.838], [9.353, 6.083, 25.366], [1.242, 4.336, 23.358], [5.862, 1.934, 16.963], [7.909, 2.582, 23.842], [7.91, 6.083, 23.841], [4.099, 2.589, 25.369], [9.922, 9.127, 18.162], [4.603, 1.214, 20.655], [7.395, 4.637, 19.437], [9.02, 4.331, 23.557], [7.195, 2.597, 21.609], [2.659, 2.588, 23.841], [6.492, 0.835, 23.357], [1.938, 2.595, 21.52], [5.244, 4.337, 24.944], [1.0, 0.729, 21.194], [6.49, 4.337, 23.358], [8.095, 7.775, 19.674], [1.242, 0.838, 23.356], [9.02, 7.834, 23.554], [8.664, 7.75, 17.315], [7.136, 0.268, 19.324], [2.563, 6.087, 21.726], [6.372, 0.746, 21.24], [9.698, 6.102, 18.093], [3.771, 7.837, 23.554], [9.352, 9.583, 25.368], [3.778, 9.802, 20.072], [2.678, 7.906, 19.736], [3.811, 6.083, 19.968], [7.775, 9.588, 21.666], [4.224, 6.296, 17.883], [3.281, 2.452, 19.006], [2.324, 9.554, 16.692], [5.072, 8.741, 16.743], [4.251, 0.063, 18.318], [1.622, 5.798, 17.294], [9.165, 4.758, 14.952], [0.567, 7.963, 13.561], [7.064, 8.144, 14.401], [5.968, 4.528, 12.227], [4.331, 2.52, 14.927], [1.854, 1.665, 14.977], [4.828, 4.232, 19.835], [9.73, 0.359, 15.613], [8.827, 2.539, 18.399], [9.799, 1.038, 20.267], [2.852, 5.814, 13.006], [2.504, 3.608, 16.609], [2.06, 0.446, 19.6], [9.366, 1.57, 12.181], [5.829, 4.441, 17.515]]}, "run_times": ["melt and quench of 2 cells with the learned potential PET-MAD, 64 runs (165 atoms): 2,137 to 5,387 s each on 4 vCPUs (AMD EPYC, Intel Xeon).", "r²SCAN relaxation, 121 runs (165 atoms): 129 to 1,321 s each on 16 vCPUs (AMD EPYC, Intel Xeon).", "HSE06 single point, 4 runs (165 atoms): 450 to 978 s each on 16 vCPUs (AMD EPYC, Intel Xeon)."]}